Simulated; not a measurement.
{"formula": "FeRh2S4", "space_group": "Fd-3m", "property": "a calculation that gave no result", "of": {"calculation": "a calculation of masses in HSE06", "settings": {"carriers": "both"}}, "method": {"name": "a calculation of masses in HSE06, for the crystal as relaxed in r²SCAN", "program": "dft"}, "notes": ["The remaining notes are on the crystal's structure and ground state.", "Without a U, r²SCAN can turn an insulating sulfide or selenide with moments into a metal, as r²SCAN did GaV₄S₈ in our tests, though most such metals had no gap in HSE06 either.", "r²SCAN can give a metal moments that are too large, or that the real one lacks, and can choose the wrong order."], "caution": "The crystal's structure or ground state is in some doubt; see the notes after the results.", "structure": {"origin_choice": 2, "cell": {"a": 9.877}, "sites": [["Fe", "8a", 0.125, 0.125, 0.125], ["Rh", "16d", 0.5, 0.5, 0.5], ["S", "32e", 0.2597, 0.2597, 0.2597]], "relaxed_in": "r²SCAN", "starting_structure": "a calculated one from the Materials Project"}, "ground_state": {"method": "r²SCAN", "program": "dft", "energy_above_hull_meV_per_atom": 9, "magnetic_order": "antiferromagnetic"}, "notes_on_the_results": {"notes": ["It was stopped before it finished.", "The remaining notes are on the crystal's structure and ground state.", "Learned potentials relaxed some other structures of this formula and put them higher, and DFT didn't calculate them, so one may still be lower.", "The Fe ions lie on a symmetry axis and, by a rough count from the net moment, may have their d level partly filled. Uniform strains that split it led to no clearly lower state, but no run started from a Jahn–Teller distortion that alternates from ion to ion. So r²SCAN could have missed a gap that needs such a distortion, or an order of the orbitals or charges.", "In its magnetic order, a distortion strains the crystal by up to 0.2%, which is averaged out in the structure that is given."]}, "run_times": {"this_calculation": ["HSE06 single point with band energies, 336 runs (28 atoms, 32 k-points, spin-polarised): from 6.0 min to 28 min (both of those: bands at 8 k-points) on 32 vCPUs, summing to 59 h."]}}